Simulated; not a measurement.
{"formula": "Ba2SnBiAs", "space_group": "P2_1/m", "property": "Mössbauer parameters", "of": {"nucleus": "119Sn"}, "method": {"name": "r²SCAN+rVV10", "program": "dft", "known_error": "In our tests its isomer shifts missed 27 measured ones by 0.12 mm/s on average, and its splittings were typically a quarter off, and too large for tin(II)."}, "notes": ["The parameters are for atoms at rest. Velocities are for the γ ray of 23.87 keV. The splitting has the sign of eQVzz, for the excited level's tabulated quadrupole moment Q of −132 mb (Stone, IAEA, INDC(NDS)-0833, 2021).", "The isomer shift is against CaSnO₃ or SnO₂, from the density at the nucleus by a straight line that is fitted to the measured shifts of 27 sites. How well it ranks similar crystals hasn't been tested.", "Spin–orbit coupling is left out, which can move the gradients at and beside Sn and Bi. In our tests it moved some heavy elements' by next to nothing, and Bi's in Bi₂Se₃ by over half."], "caution": "The crystal's structure or ground state is in some doubt; see the notes after the results.", "values": {"sites": {"Sn": {"isomer_shift_mm_per_s": 2.29, "quadrupole_splitting_mm_per_s": 1.09, "Vzz_1e21_V_per_m2": -12.6, "asymmetry": 0.51, "Vzz_axis": "at 56° to its shortest bond (to As)"}}}, "structure": {"cell": {"a": 7.951, "b": 4.71, "c": 11.058, "beta": 108.49}, "sites": [["Ba", "2e", 0.2306, 0.25, 0.3913], ["Ba", "2e", 0.2279, 0.25, 0.9854], ["Sn", "2e", 0.4975, 0.25, 0.7979], ["Bi", "2e", 0.7038, 0.25, 0.3453], ["As", "2e", 0.8333, 0.25, 0.8153]], "relaxed_in": "r²SCAN+rVV10", "starting_structure": "a calculated one from the Alexandria database"}, "ground_state": {"method": "r²SCAN+rVV10", "program": "dft", "energy_above_hull_meV_per_atom": 51, "magnetic_order": "none"}, "notes_on_the_results": {"notes": ["By Löwdin's projections, Sn's valence shell holds 1.45 s and 2.52 p electrons, of which the p orbital along the axis of Vzz holds 0.97 electrons, and the two across it 0.78 each on average. These counts move charge from anions to cations, so they compare only between sites with like neighbours, and to about 0.03 electron. In our tests an imbalance of under 0.2 electron followed the gradient poorly. In a few test crystals an s electron was worth about +3.6 mm/s of shift, and a p electron −0.4.", "The remaining notes are on the crystal's structure and ground state.", "The ground state's bands, in r²SCAN+rVV10, touch or overlap only slightly, and that functional can close a real gap."]}, "run_times": {"this_property": ["r²SCAN+rVV10 single point with electric field gradients, 2 runs (10 atoms): 26 s (486 k-points) and 50 s (1,056 k-points) on 16 vCPUs (AMD EPYC).", "r²SCAN+rVV10 single point (10 atoms, 240 k-points): 24 s on 16 vCPUs (AMD EPYC).", "Together these used 27 vCPU-minutes."]}}